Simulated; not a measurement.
{"formula": "CaIn2Te4", "space_group": "I422", "property": "Bader charges", "method": {"name": "r²SCAN+rVV10, with Bader's analysis of the density", "program": "our DFT code", "known_error": "In our tests on over 100 crystals, our DFT code's and VASP's mean charges of an element differed by 0.01 e in the median, and by about 0.3 e at most, in perchlorates, where our DFT code's match a calculation with all the electrons."}, "notes": ["A Bader charge is not an oxidation state: in a salt it's usually smaller, and in an alloy it also counts how the atoms share the space.", "Our own script averages the atoms' charges, and gives any maximum of the density on a bond between two like atoms of a non-metal or metalloid to those atoms.", "The values leave out spin–orbit coupling.", "The remaining notes are on the crystal's structure and ground state.", "Without spin–orbit coupling, a narrow gap in r²SCAN+rVV10 of a compound of Sb, Te, Hg or Tl can be too wide as well as too narrow.", "With spin–orbit coupling a gap in r²SCAN+rVV10 is usually too narrow, so it needn't be nearer the real one than the gap without."], "values": {"mean_charges_e": {"Ca": 1.53, "In": 0.8, "Te": -0.78}, "mean_basin_volumes_Å3": {"Ca": 16.6, "In": 21.2, "Te": 43.5}}, "structure": {"cell": {"a": 8.174, "c": 7.059}, "sites": [["Ca", "2a", 0, 0, 0], ["In", "4c", 0, 0.5, 0], ["Te", "8j", 0.3109, 0.8109, 0.25]], "relaxed_in": "r²SCAN+rVV10", "starting_structure": "a calculated one from the Materials Project"}, "ground_state": {"method": "r²SCAN+rVV10", "program": "our DFT code", "energy_above_hull_meV_per_atom": 65, "magnetic_order": "none"}, "notes_on_the_results": {"notes": ["The remaining notes are on the crystal's structure and ground state.", "Another structure of this formula, one built by analogy with a form of SrIn₂Te₄, in space group Cccm, lies 31 meV per atom below the crystal."]}, "run_times": {"this_property": ["Our DFT code, r²SCAN+rVV10 single point with Bader charges (7 atoms, 192 k-points): 36 s on 4 vCPUs (AMD EPYC)."]}}